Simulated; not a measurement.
{"formula": "Ag2InSe2S", "space_group": "Cc", "property": "orbital make-up of the electronic states", "method": {"name": "r²SCAN+rVV10, with Löwdin's projections of the states", "program": "our DFT code", "known_error": "In our tests on 61 crystals, our DFT code and VASP agreed within 0.05 eV on a centre and 1 point on a share nine times in ten, but another choice of orbitals often changes a share by 10 to 60% of itself, and typically moves a centre by 0.1 eV, or by 0.3 for an early metal's d and 0.7 for a metal's p."}, "notes": ["Our DFT code projects the states on free atoms' orbitals, made orthogonal by Löwdin's method, and our own script averages over energy, so counts and shares are approximate.", "A shell's centre is the mean energy of the middle 80% of its filled states, over all its element's atoms, and its marks are the means around their 10% and 90% points. Its count includes its share of the bonds, so a formally empty shell has one too.", "Energies are from the Fermi level, and states are counted down to −12 eV, or −17 for In 5s, In 5p, Se 4p and S 3p. A shell may have gaps between its marks, so its centre is a mean and needn't be a level. Weight in a distant band can pull a mark far out, and the centre too.", "Densities of states are of both spins, and are converged to about 5%, except beside narrow peaks and in dips. Those at the Fermi level are averaged over about 0.1 eV, so beside a steep edge they take in its tail.", "The rest of the states lies in shells that aren't named, such as most elements' outer s, or in no orbital, as between the atoms. Most metals' empty p shells aren't projected on, so their neighbours' counts and shares take in part of that weight.", "These states are calculated without spin–orbit coupling, which would split In 5p and Se 4p."], "structure": {"cell": {"a": 7.18, "b": 12.631, "c": 7.114, "beta": 107.46}, "sites": [["Ag", "4a", 0, 0.0909, 0], ["Ag", "4a", 0.0368, 0.2509, 0.4857], ["In", "4a", 0.0272, 0.4129, 0.0078], ["Se", "4a", 0.3911, 0.0851, 0.1237], ["Se", "4a", 0.4034, 0.4144, 0.122], ["S", "4a", 0.3965, 0.2458, 0.6248]], "relaxed_in": "r²SCAN+rVV10", "starting_structure": "a calculated one from the Open Quantum Materials Database"}, "values": {"filled_shells": {"Ag 4d": {"electrons_per_atom": 9.7, "centre_eV": -3.55, "lower_mark_eV": -4.7, "upper_mark_eV": -1.5}, "In 5s": {"electrons_per_atom": 1.0, "centre_eV": -6.27, "lower_mark_eV": -13.1, "upper_mark_eV": -2.9}, "In 5p": {"electrons_per_atom": 1.6, "centre_eV": null, "lower_mark_eV": null, "upper_mark_eV": -1.4}, "Se 4p": {"electrons_per_atom": 4.6, "centre_eV": -2.63, "lower_mark_eV": -5.0, "upper_mark_eV": -0.5}, "S 3p": {"electrons_per_atom": 4.8, "centre_eV": -2.93, "lower_mark_eV": -5.1, "upper_mark_eV": -0.5}}, "states_at_the_fermi_level_per_eV_per_atom": 0.53, "mean_states_per_eV_per_atom_in_ranges_from_the_fermi_level": {"−1.5 to 0 eV": 0.76, "−0.3 to 0 eV": 0.62, "0 to 0.3 eV": 0.46, "0 to 1.5 eV": 0.11}, "shares_at_the_fermi_level_percent": {"Se 4p": 45, "Ag 4d": 26, "S 3p": 24, "In 5p": 1, "the rest": 3}, "states_at_the_fermi_level_per_eV_per_atom_of_its_element": {"Ag 4d": 0.41, "In 5s": 0.009, "In 5p": 0.04, "Se 4p": 0.72, "S 3p": 0.78}}, "ground_state": {"method": "r²SCAN+rVV10", "program": "our DFT code", "energy_above_hull_meV_per_atom": 87, "magnetic_order": "none"}, "notes_on_the_results": {"notes": ["Part of In 5p lies far down, among the s bands, which pull its lower mark down to −12.8 eV, and can pull its centre too, which comes out at −5.45 eV, so neither is given as a value.", "Within 1.5 eV of the Fermi level the density of states, per eV and atom and averaged over about 0.1 eV, is highest (0.86) at −1.05 eV. Unaveraged, it is under 0.002, as in a gap or a very light band, from about +0.58 to +1.33 eV."]}, "run_times": {"this_property": ["Our DFT code, r²SCAN+rVV10 single point with density of states (12 atoms, 6×6×6 k-mesh, 1,210-point k-mesh for the density of states): 1.9 min on 16 vCPUs (AMD EPYC)."]}}